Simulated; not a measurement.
{"formula": "SiO2", "space_group": "Fd-3m", "property": "phonon spectrum", "method": {"name": "harmonic phonons by finite displacements in r²SCAN", "program": "Our DFT code for the forces and phonopy 4.13 for the interpolation, with our own scripts for the force constants and sums", "known_error": "In our tests of r²SCAN, 11 of 136 crystals with a measured structure had an imaginary mode, and in 7 crystals whose lowest mode was at 20i to 73i cm⁻¹, VASP's lay within 9 cm⁻¹ of it."}, "notes": ["The force constants are from frozen waves at 8 distinct wavevectors, on a superlattice that is at least 20 Å across.", "The LO–TO splitting is from Born charges and ε∞ found by perturbation theory in our DFT code with r²SCAN.", "The optical frequencies at Γ are without the shift of the longitudinal modes.", "The zone's boundary is listed only where a wave doubles the cell.", "The dispersion's lines are in the reciprocal axes of the conventional cell, and run from Γ up to the wave that doubles the primitive cell. A point with * is interpolated, which is least sure for the lowest branches, and can make a real mode imaginary. At ζ = 0 the longitudinal modes have their shift for that direction.", "A negative frequency is an imaginary one.", "The remaining notes are on the crystal's structure and ground state.", "The gap in r²SCAN is typically 20 to 30% too narrow, by our tests."], "caution": "Some of these results are doubtful; see the notes after them.", "structure": {"origin_choice": 2, "cell": {"a": 7.401}, "sites": [["Si", "8a", 0.125, 0.125, 0.125], ["O", "16c", 0, 0, 0]], "relaxed_in": "r²SCAN", "starting_structure": "a calculated one from the Materials Project"}, "values": {"has_imaginary_modes": true, "most_imaginary_frequency_cm-1": -88, "most_imaginary_at": "Γ", "highest_frequency_cm-1": 1291, "optical_frequencies_at_gamma_cm-1": [-88, -88, -88, 364, 364, 433, 433, 433, 761, 761, 761, 1137, 1137, 1137, 1215], "highest_longitudinal_frequency_at_gamma_cm-1": 1291, "frequencies_at_zone_boundary_cm-1": {"L": [-87, -39, -39, 289, 289, 289, 289, 343, 413, 413, 454, 702, 764, 764, 1136, 1136, 1259, 1265], "X": [-57, -57, 262, 262, 312, 312, 339, 339, 341, 341, 589, 589, 772, 772, 1136, 1136, 1272, 1272]}, "dispersion_cm-1": {"(ζ, 0, 0)": {"ζ = 0": [-88, -88, -88, 0, 0, 0, 364, 364, 433, 433, 514, 761, 761, 761, 1137, 1137, 1215, 1291], "ζ = 1/4*": [-74, -74, -37, 87, 87, 112, 357, 364, 428, 428, 516, 745, 761, 761, 1137, 1137, 1222, 1289], "ζ = 1/2": [-64, -64, 127, 180, 180, 212, 339, 364, 408, 408, 526, 702, 766, 766, 1137, 1137, 1238, 1288], "ζ = 3/4*": [-58, -58, 203, 260, 260, 291, 307, 359, 375, 375, 548, 645, 772, 772, 1136, 1136, 1256, 1283], "ζ = 1": [-57, -57, 262, 262, 312, 312, 339, 339, 341, 341, 589, 589, 772, 772, 1136, 1136, 1272, 1272]}, "(ζ, ζ, 0)": {"ζ = 0": [-88, -88, -88, 0, 0, 0, 364, 364, 433, 433, 514, 761, 761, 761, 1137, 1137, 1215, 1291], "ζ = 1/4*": [-75, 29, 66, 73, 105, 187, 353, 361, 425, 426, 505, 730, 761, 769, 1137, 1138, 1228, 1285], "ζ = 1/2": [-65, 152, 153, 180, 199, 296, 329, 352, 402, 405, 504, 669, 765, 782, 1136, 1136, 1252, 1276], "ζ = 3/4*": [-63, 168, 225, 225, 262, 277, 332, 364, 368, 384, 548, 612, 768, 783, 1135, 1137, 1268, 1271], "ζ = 1": [-57, -57, 262, 262, 312, 312, 339, 339, 341, 341, 589, 589, 772, 772, 1136, 1136, 1272, 1272]}, "(ζ, ζ, ζ)": {"ζ = 0": [-88, -88, -88, 0, 0, 0, 364, 364, 433, 433, 514, 761, 761, 761, 1137, 1137, 1215, 1291], "ζ = 1/8*": [-88, -63, -63, 66, 66, 113, 361, 361, 430, 430, 508, 754, 761, 761, 1137, 1137, 1220, 1288], "ζ = 1/4": [-88, -47, -47, 155, 155, 218, 352, 352, 422, 422, 497, 730, 763, 763, 1137, 1137, 1233, 1283], "ζ = 3/8*": [-88, -42, -42, 231, 231, 302, 329, 329, 414, 414, 476, 707, 765, 765, 1136, 1136, 1247, 1275], "ζ = 1/2": [-87, -39, -39, 289, 289, 289, 289, 343, 413, 413, 454, 702, 764, 764, 1136, 1136, 1259, 1265]}}, "density_of_states": {"bin_width_cm-1": 100, "percent_of_modes": [5, 9, 12, 19, 6, 5, 4, 12, 0, 0, 0, 11, 11], "percent_imaginary": 5.3}, "mean_frequency_cm-1": null, "zero_point_energy_meV_per_atom": null, "vibrational_entropy_J_per_K_mol_atoms": null, "isochoric_heat_capacity_J_per_K_mol_atoms": null}, "measured": ["Measured on SiO2 (rutile (stishovite), P42/mnm): highest zone-centre phonon 967 cm⁻¹ (Raman scattering)."], "ground_state": {"method": "r²SCAN", "program": "our DFT code", "energy_above_hull_meV_per_atom": 25, "magnetic_order": "none"}, "notes_on_the_results": {"notes": ["There are imaginary modes at 7 of the 8 wavevectors that were calculated. The lowest calculated mode is 88i cm⁻¹ at Γ. It has 100% of its kinetic energy on O. O moves furthest. So the crystal would distort at 0 K, unless zero-point motion prevents it. Heat can make such a structure stable, which harmonic phonons can't show.", "The sums over the modes don't count as values, since they need every mode to be real. With every imaginary mode, which is 5.3% of all, taken as a real one of the same size, the sums over the zone give a mean frequency of 556 cm⁻¹, a zero-point energy of 103.3 meV per atom, and at 298 K an entropy of 16.4 and a heat capacity of 15.1 J/(K·mol of atoms). The lowest gap in the spectrum runs from 433 to 454 cm⁻¹.", "The remaining notes are on the crystal's structure and ground state.", "The crystal lies 25 meV per atom above another structure of this formula, a measured one (COD 9005017) in space group P3_221."]}, "run_times": {"this_property": ["Our DFT code, r²SCAN single point, 8 runs: from 7 s (6 atoms, 256 k-points) to 23 s (12 atoms, 128 k-points) on 4 vCPUs (AMD EPYC), summing to 2.3 min.", "Our DFT code, r²SCAN single point, 16 runs (24 atoms, 64 k-points): 10 to 16 s each on 16 vCPUs (AMD EPYC), summing to 3.4 min.", "Our DFT code, r²SCAN DFPT permittivity and Born charges with their ground state (6 atoms, 5×5×5 k-mesh, further k-points of its own for the field's response): 9 s on 4 vCPUs (AMD EPYC).", "phonopy, phonon spectrum and thermal properties from given force constants (6 atoms): 2 s on 4 vCPUs (Intel Xeon).", "phonopy, phonon density of states from given force constants (6 atoms): 2 s on 4 vCPUs (Intel Xeon).", "phonopy, phonon dispersion from given force constants (6 atoms): 1 s on 4 vCPUs (Intel Xeon).", "Together these used 64 vCPU-minutes."]}}